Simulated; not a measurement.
{"formula": "BaSrZn2F8", "space_group": "I-4", "property": "Seebeck coefficient against doping and temperature", "of": {"carriers": "holes"}, "method": {"name": "Boltzmann equation at a constant relaxation time, on r²SCAN's bands with spin–orbit coupling", "program": "The DFT code and BoltzTraP2 26.3.1", "known_error": "In our only tests with gaps over 1 eV in r²SCAN, on three oxides and TiCoSb, whose gaps reach 2.2 eV, it fell short of all 14 measured coefficients, typically by a third."}, "notes": ["BoltzTraP2 interpolated the bands from 76 k-points that symmetry leaves distinct, and misses further points near the edges by about 1 meV.", "Each mass is that of one parabolic band with as many holes and the same conductivity or Seebeck coefficient.", "The values without an axis are for grains of all orientations side by side.", "While one sign of carrier conducts, the coefficient depends on how the relaxation time changes with energy, and not on its length. The second set of values has scattering in proportion to the density of states, which in doped crystals missed measurements by more, nearly always falling short, and sometimes had the wrong sign.", "The highest power factor is sought among the dopings of 10¹⁷ to 10²¹ per cm³ that give the coefficient the carriers' own sign, and leave the Fermi level within 0.5 eV of the gap.", "Doping only moves the Fermi level in the static crystal's bands, which is crude at 10²¹ per cm³. Phonon drag and polarons are left out, and whether the crystal can be so doped or so heated isn't calculated.", "The remaining notes are on the crystal's structure and ground state.", "The gap of a halide in r²SCAN is typically 25 to 35% too narrow, by our tests."], "caution": "Some of these results are doubtful; see the notes after them.", "structure": {"cell": {"a": 5.549, "c": 12.07}, "sites": [["Ba", "2a", 0, 0, 0], ["Sr", "2c", 0, 0.5, 0.25], ["Zn", "2b", 0, 0, 0.5], ["Zn", "2d", 0, 0.5, 0.75], ["F", "8g", 0.1422, 0.2528, 0.4136], ["F", "8g", 0.1651, 0.751, 0.828]], "relaxed_in": "r²SCAN", "starting_structure": "a calculated one from the Alexandria database"}, "values": {"net_doping_per_cm3": [1e+18, 1e+19, 1e+20, 1e+21], "seebeck_coefficient_microvolt_per_K": {"300 K": [670, 472, 278, 107], "600 K": [750, 552, 354, 157], "900 K": [790, 592, 393, 195]}, "seebeck_coefficient_with_scattering_by_density_of_states_microvolt_per_K": {"300 K": [597, 399, 205, 31], "600 K": [693, 495, 297, 100], "900 K": [740, 541, 343, 143]}, "seebeck_coefficient_by_axis_microvolt_per_K": {"a": {"300 K": [676, 478, 284, 113], "600 K": [756, 558, 360, 164], "900 K": [800, 602, 404, 207]}, "c": {"300 K": [665, 467, 272, 101], "600 K": [743, 545, 347, 150], "900 K": [777, 579, 380, 180]}}, "conductivity_over_relaxation_time_1e18_per_ohm_m_s": {"300 K": [0.0047, 0.047, 0.45, 3.1], "600 K": [0.0021, 0.021, 0.2, 1.7], "900 K": [0.0012, 0.012, 0.12, 1.1]}, "conductivity_over_relaxation_time_by_axis_1e18_per_ohm_m_s": {"a": {"300 K": [0.0036, 0.035, 0.34, 2.5], "600 K": [0.0016, 0.016, 0.16, 1.3], "900 K": [0.001, 0.01, 0.1, 0.88]}, "c": {"300 K": [0.007, 0.07, 0.66, 4.5], "600 K": [0.003, 0.029, 0.29, 2.3], "900 K": [0.0017, 0.017, 0.16, 1.4]}}, "fermi_level_below_the_valence_band_top_eV": {"300 K": [-0.14, -0.08, -0.02, 0.05], "600 K": [-0.36, -0.24, -0.12, 0.0], "900 K": [-0.6, -0.42, -0.24, -0.06]}, "conductivity_mass_in_electron_masses": {"300 K": [6.0, 6.0, 6.3, 9.0], "600 K": [14, 14, 14, 17], "900 K": [23, 23, 23, 27]}, "seebeck_mass_in_electron_masses": {"300 K": [3.9, 3.9, 4.0, 3.9], "600 K": [3.6, 3.6, 3.6, 3.3], "900 K": [3.3, 3.3, 3.3, 3.1]}, "highest_power_factor_over_relaxation_time_1e10_W_per_m_K2_s": {"300 K": 4.5, "600 K": 4.4, "900 K": 4.0}, "doping_at_that_power_factor_per_cm3": {"300 K": 4e+20, "600 K": 6e+20, "900 K": 1e+21}, "seebeck_coefficient_at_that_power_factor_microvolt_per_K": {"300 K": 173, "600 K": 196, "900 K": 198}, "gap_of_these_bands_eV": 5.73}, "ground_state": {"method": "r²SCAN", "program": "dft", "energy_above_hull_meV_per_atom": 45, "magnetic_order": "none"}, "notes_on_the_results": {"notes": ["The holes are so heavy that they may hop rather than move in bands, which the calculation assumes.", "The bands have a gap of 5.73 eV, against a gap of 5.74 eV without spin–orbit coupling.", "Within 0.3 eV of their top, the valence bands have maxima at Γ (one valley)."]}, "run_times": {"this_property": ["r²SCAN+SOC single point with band energies, 3 runs (12 atoms, 4×4×4 k-mesh): from 9 s (bands at 34 k-points) to 11 s (bands at 21 k-points) on 16 vCPUs (AMD EPYC), summing to 31 s.", "BoltzTraP2, band interpolation and Boltzmann transport (12 atoms, 28 bands, 76 irreducible k-points): 16 s on 4 vCPUs (AMD EPYC).", "BoltzTraP2, band interpolation and search for valleys (12 atoms, 28 bands, 76 irreducible k-points): 6 s on 4 vCPUs (AMD EPYC).", "Together these used 9.7 vCPU-minutes."]}}